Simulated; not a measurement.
{"formula": "CaCO3", "space_group": "R-3c", "property": "relaxed structure and ground state", "method": {"name": "PBE+D3", "program": "dft", "in_general": "The crystal is relaxed with density functional theory in a plane-wave PAW code, using PBE+D3, with spin. That is PBE, a GGA functional, with the D3(BJ) correction for dispersion forces. DFT starts from a learned potential's guess (PET-MAD or PET-OMat) where that lies near the starting structure, and from the starting structure too where the guess goes far. A few collinear magnetic orders are tried wherever a moment survives, and the relaxation keeps the starting symmetry unless such an order lowers it. All this is at 0 K, for perfectly ordered crystals, without zero-point energy, spin–orbit coupling or a Hubbard U."}, "structure": {"cell": {"a": 5.023, "c": 16.965}, "sites": [["Ca", "6b", 0, 0, 0], ["C", "6a", 0, 0, 0.25], ["O", "18e", 0.2576, 0, 0.25]], "relaxed_in": "PBE+D3", "starting_structure": "a measured one from the Crystallography Open Database", "before_relaxation": {"space_group": "R-3c", "cell": {"a": 4.988, "c": 17.061}, "sites": [["Ca", "6b", 0, 0, 0], ["C", "6a", 0, 0, 0.25], ["O", "18e", 0.2567, 0, 0.25]]}}, "values": {"volume_Å3_per_atom": 12.36, "density_g_per_cm3": 2.69, "formation_energy_eV_per_atom": -2.334, "band_gap_eV": 5.1, "least_direct_gap_eV": 5.18, "magnetic_order": "none"}, "measured": ["Measured at 297 K: a = 4.988 Å and c = 17.061 Å (Markgraf and Reeder, American Mineralogist 70, 590, 1985; COD 9000965). The relaxed volume is 0.8% larger. In the measured cell, the relaxed fractional coordinates put every atom within 0.01 Å of its measured place."], "notes_on_the_results": {"notes": ["Relaxed CaCO₃: space group R-3c, 10 atoms in the primitive cell, 12.36 Å³ per atom, 2.69 g/cm³", "Neighbours: Ca has 6 O at 2.36 Å [CaO₆ octahedron]. C has 3 O at 1.29 Å. O has 1 C at 1.29 Å and 2 Ca at 2.36 Å.", "Formation energy: −2.334 eV per atom, from fcc Ca (space group Fm-3m), graphite (space group P6_3/mmc) and O₂ molecules.", "Magnetism: no moments survive from a start with parallel spins.", "Band gap (PBE+D3): 5.10 eV, indirect, from the zone-boundary point k = (0, 0.5, 1) to a point near k = (0, 0, 1.18). The least direct gap is 5.18 eV, at the zone-boundary point k = (0, 0.5, 1). Here k is in the reciprocal axes of the conventional cell."]}, "run_times": {"this_calculation": ["PBE+D3 single point, 2 runs (10 atoms): 3 s (108 k-points, spin-polarised) and 4 s (320 k-points) on 4 vCPUs (AMD EPYC).", "PBE+D3 relaxation (10 atoms, 108 k-points, 6 steps): 6 s on 4 vCPUs (AMD EPYC).", "PBE+D3 single point with band energies, 2 runs (10 atoms, 108 k-points): 1 s (bands at 12 k-points) and 3 s (bands at 66 k-points) on 4 vCPUs (AMD EPYC).", "s-dftd3, D3 dispersion energies at several volumes (10 atoms): 1 s on 4 vCPUs (Intel Xeon).", "Together these used 72 vCPU-seconds."]}}